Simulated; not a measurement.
{"formula": "Ca4EuO(BO3)3", "space_group": "Cm", "property": "lattice thermal conductivity", "of": {"temperature_K": 300}, "method": {"name": "harmonic phonons by finite displacements in r²SCAN", "program": "Our DFT code for the forces and phonopy 4.13 for the interpolation, with our own scripts for the force constants and sums", "known_error": "In our tests of r²SCAN, 11 of 136 crystals with a measured structure had an imaginary mode, and in 7 crystals whose lowest mode was at 20i to 73i cm⁻¹, VASP's lay within 9 cm⁻¹ of it."}, "notes": ["Wavevectors q are in the reciprocal axes of the conventional cell.", "The remaining notes are on the crystal's structure and ground state.", "r²SCAN puts Eu's filled 4f levels too high, which narrows the gap of a compound of divalent Eu or closes it, and its volume can be 5% too small. It also binds trivalent Eu too weakly, by about 0.6 eV for each Eu atom beyond its usual error, in our test against measurement.", "Beside the open 4f shell of trivalent Ce, Eu or Yb, the gap in r²SCAN usually opens at the 4f levels, and was 4 to 8 times too narrow in our tests on five oxides.", "r²SCAN can choose the wrong magnetic order, or give one to a crystal that really has none."], "caution": "Some of these results are doubtful; see the notes after them.", "values": {"conductivity_W_per_m_K": null}, "structure": {"cell": {"a": 8.057, "b": 16.033, "c": 3.567, "beta": 101.4}, "sites": [["Ca", "4b", 0, 0.113, 0], ["Ca", "4b", 0.1246, 0.3168, 0.3321], ["Eu", "2a", 0.3587, 0, 0.6734], ["B", "2a", 0.7336, 0, 0.3737], ["B", "4b", 0.3123, 0.194, 0.7569], ["O", "2a", 0.1841, 0, 0.0874], ["O", "2a", 0.5586, 0, 0.2772], ["O", "4b", 0.1552, 0.17, 0.5595], ["O", "4b", 0.3283, 0.2687, 0.9503], ["O", "4b", 0.32, 0.4255, 0.4212], ["O", "4b", 0.4523, 0.1442, 0.756]], "relaxed_in": "r²SCAN", "starting_structure": "a calculated one from the Open Quantum Materials Database"}, "ground_state": {"method": "r²SCAN", "program": "our DFT code", "energy_above_hull_meV_per_atom": 0, "magnetic_order": "ferromagnetic", "kind_of_order_is_decided_in_this_method": false}, "notes_on_the_results": {"notes": ["No conductivity was calculated, since the Boltzmann equation needs every phonon to be real.", "There are imaginary modes at 1 of the 7 wavevectors that were calculated. The lowest calculated mode is 28i cm⁻¹ at q = (1/3, 1, 0). It has 48% of its kinetic energy on O, 31% on Ca and 16% on Eu. O moves furthest. So the crystal would distort at 0 K, unless zero-point motion prevents it. Heat can make such a structure stable, which harmonic phonons can't show.", "The remaining notes are on the crystal's structure and ground state.", "Its Eu has a moment of about 6 μB, which marks it as trivalent, or nearly so. The real trivalent ion has no moment in its ground state, since its orbital moment, which is left out here, cancels its spin. r²SCAN also puts its one empty majority-spin 4f level at or just above the Fermi level, which closes any real gap or makes it far too narrow.", "The magnetic order is undecided, since the lowest states are too close to rank with confidence."]}, "run_times": {"this_property": ["Our DFT code, r²SCAN single point, 313 runs (spin-polarised): from 46 s (18 atoms, 320 k-points) to 6.5 min (36 atoms, 160 k-points) on 16 vCPUs, summing to 12 h.", "Our DFT code, PBEsol+U single point, 4 runs (18 atoms, spin-polarised): from 15 s (24 k-points, light settings) to 27 s (48 k-points) on 4 vCPUs (AMD EPYC), summing to 78 s.", "Our DFT code, PBEsol+U single point (18 atoms, 192 k-points, spin-polarised): 21 s on 16 vCPUs (AMD EPYC).", "Our DFT code, PBEsol+U search for the lowest filling of the orbitals, 2 runs (18 atoms, 10 k-points, spin-polarised, light settings): 15 to 40 s each on 4 vCPUs (AMD EPYC).", "Our DFT code, PBEsol+U relaxation (18 atoms, 48 k-points, spin-polarised, 5 steps): 15 s on 16 vCPUs (AMD EPYC).", "Our DFT code, PBEsol+U single point with band energies, 2 runs (18 atoms, 192 k-points, spin-polarised): 25 s (bands at 34 k-points) and 36 s (bands at 97 k-points) on 16 vCPUs (AMD EPYC).", "Our DFT code, PBEsol+U DFPT permittivity and Born charges with their ground state (18 atoms, 81 k-points, 160-point k-mesh for the field's response in a reduced basis, spin-polarised): 3.7 min on 16 vCPUs (AMD EPYC).", "phonopy, phonon spectrum and thermal properties from given force constants (18 atoms): 10 s on 4 vCPUs (AMD EPYC).", "phonopy, phonon density of states from given force constants (18 atoms): 5 s on 4 vCPUs (AMD EPYC).", "Together these used 191 vCPU-hours."]}}